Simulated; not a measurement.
{"film": "amorphous SiO₂ of low density", "guest": "Be", "method": "Plane-wave PAW DFT in our DFT code, at Γ, in fixed periodic cells with one added atom of the guest. Many starts were proposed by a learned potential, and r²SCAN found every structure here, with a cutoff of 330 eV, coarse grids and a held total spin. Energies are single points at those structures, with a free spin and the program's search for lower electronic states, in r²SCAN, r²SCAN+rVV10 and PBEsol at 570 eV, and in HSE06 and DD-PBE0 at 510 eV. (The cutoffs are smooth, and the program's warnings quote their upper ends, 10% higher.) Another method may prefer another site, spin or path than r²SCAN's. DD-PBE0 is PBE0 with 1/ε∞ of exact exchange, here 0.51. A full shell with a wide gap was tested for a magnetic state only in r²SCAN. There is no spin–orbit coupling, and no thermal or zero-point term. A cell's highest filled and lowest empty Kohn–Sham levels are given where they lie at the guest, shifted for its images, which can put them outside the gap.", "cells": "The film is modelled by 5 periodic cells, with no surface, which were chosen from 12 for a low energy and a wide gap. Each was built from chosen groups, with no dangling bond, by Wooten, Winer and Weaire's bond switching on our own rough springs, at a chosen 1.8 g/cm³, so its chemistry is assumed, and a deposited film has more defects. The learned potential PET-MAD-S 1.6 then relaxed each, with or without a brief anneal, and kept whichever of 60 or more local disturbances lowered it, and r²SCAN+rVV10 relaxed it to zero stress. This record uses 2 of them.", "check_against_measurements": "We found no measured energy of solution or charge level to check these against. Ten ions' bonds in silica, two silicate glasses and As₂Se₃ were a mean of 3.7% from those in X-ray absorption, and mostly too long, which missed our mark of 3%. The measured ions have compensating charges nearby, which these lack, and six are in a glass of another composition.", "known_errors": "Cells scatter by a median 0.14 eV, and in 10 trials another seed's first search moved the stablest energy by a mean of 0.15 eV (each about 6% of a typical one), and at worst by 0.65 eV. In cells four times as large, 9 energies at charge +1 moved by a mean of 0.02 eV (about 1%), 16 at +2 by 0.10 eV (2%), and 10 at higher charges by 0.25 eV (5%), and at worst by 0.53 eV. About a tenth of charged sites have a potential that is centred away from the guest, and can be further off. VASP's r²SCAN, at the same structures, differed from 21 energies of solution by a mean of 0.04 eV (1.5%). A search twice as hard found a site over 0.1 eV lower for 16 of 81 charges, and ended that much higher for 3. Real films have rarer and deeper sites, and other defects, than a few small cells do, and their density may differ.", "film_alone": {"atoms_in_a_cell": {"Si": 36, "O": 72}, "density_g_per_cm3": 1.97, "r²SCAN_permittivity_at_Γ_as_a_median_of_three_cells": {"static": 3.31, "optical": 1.98}, "gap_at_Γ_eV": {"r²SCAN": 6.48, "r²SCAN+rVV10": 6.36, "PBEsol": 5.73, "HSE06": 7.53, "DD-PBE0": 10.99}}, "definitions": "An energy of solution is that of moving one atom from its own crystal (hcp Be, relaxed in each semilocal method on a dense mesh), or from the vacuum, to the lowest site found in a cell. Any electrons go to or from the middle of that method's gap. A real contact sets another Fermi level, and each eV higher adds the charge × 1 eV, so a negative energy needn't mean that the metal dissolves. A charge is the whole cell's, and needn't be the guest's oxidation state. Its images are corrected by Kumagai and Oba's scheme. Charges from 0 to +2 were tried. A learned potential relaxed over 100 starts in a cell, in its voids and its bonds, and at each charge r²SCAN relaxed the lowest few and some others. The guest replaces no atom, so a slow reaction with the film could end lower. A charge has values only if r²SCAN leaves no loose electron, hole or spin in the film in at least half of the cells, though the film's own bonds may take up or give a pair of electrons. A level under 0 or over the gap lies in a band. Two of the film's atoms count as bonded up to 0.33 Å over their covalent radii's sum, unless both are Si, Ge, B or P and they share two or more N, O or C neighbours. A bond is listed as broken or made only if their distance also changes by over 0.5 Å, and a metal's contacts with metals, Si or Ge aren't listed.", "stablest_charge_at_mid-gap": {"r²SCAN": "0", "r²SCAN+rVV10": "0", "PBEsol": "0", "HSE06": "0", "DD-PBE0": "+2"}, "its_mean_energy_of_solution_eV": {"from_its_crystal": {"r²SCAN": 0.66, "r²SCAN+rVV10": 0.64, "PBEsol": 0.67}, "from_the_free_atom": {"r²SCAN": -3.14, "r²SCAN+rVV10": -3.25, "PBEsol": -3.31, "HSE06": -3.04, "DD-PBE0": -3.62}}, "mean_charge_levels_over_the_valence_edge_eV": {"r²SCAN": {"+2/0": 2.78}, "r²SCAN+rVV10": {"+2/0": 2.78}, "PBEsol": {"+2/0": 2.46}, "HSE06": {"+2/0": 3.61}, "DD-PBE0": {"+2/0": 5.82}}, "methods_agree_on": {"the_stablest_charge": false, "the_sign_from_its_crystal": true, "the_sign_from_the_free_atom": true}, "by_charge": {"0": {"mean_from_its_crystal_eV": {"r²SCAN": 0.66, "r²SCAN+rVV10": 0.64, "PBEsol": 0.67}, "mean_from_the_free_atom_eV": {"r²SCAN": -3.14, "r²SCAN+rVV10": -3.25, "PBEsol": -3.31, "HSE06": -3.04, "DD-PBE0": -2.96}, "r²SCAN_lowest_sites": {"cell 1": {"from_its_crystal_eV": 0.61, "film's_bonds_changed": {"broken": {"Si–O": 1}}, "neighbours_Å": "O 1.45, O 1.70, Si 2.19", "guest's_Bader_charge_e": 1.7, "cell's_moment_μB": 0, "highest_filled_level": {"over_the_film's_valence_edge_eV": 1.93, "share_on_the_guest": 0.28}, "atoms_within_3.6_Å_of_the_guest_xyz": "O -0.69 1.23 0.33; O -0.21 -0.76 -1.51; Si 1.24 -1.51 0.99; Si 0.87 -2.09 -1.66; Si -0.56 2.50 1.27; O 1.70 -2.38 -0.33; Si -1.40 -0.51 -2.69; O 0.28 -2.56 1.83; O -1.74 1.06 -2.79; O 2.64 -1.32 1.81; O 0.82 2.69 2.08; O -2.23 -2.61 0.88"}, "cell 2": {"from_its_crystal_eV": 0.7, "film's_bonds_changed": {"broken": {"Si–O": 1}}, "neighbours_Å": "O 1.46, O 1.56, O 1.63", "guest's_Bader_charge_e": 1.76, "cell's_moment_μB": 0, "highest_filled_level": {"over_the_film's_valence_edge_eV": 2.04, "share_on_the_guest": 0.01}, "atoms_within_3.6_Å_of_the_guest_xyz": "O 0.54 0.36 1.31; O 0.15 0.53 -1.46; O -1.02 -1.20 -0.42; Si -0.64 -1.11 -2.16; Si -2.24 -1.69 0.54; O 0.84 -1.90 -1.98; Si 0.79 -0.16 2.79; Si 1.33 1.29 -2.31; O -1.56 -1.75 1.99; O 2.08 2.36 -1.37; O -3.41 -0.57 0.53; O 1.38 -1.67 2.81"}}}, "+1": {"mean_from_its_crystal_eV": {"r²SCAN": 1.39, "r²SCAN+rVV10": 1.3, "PBEsol": 1.53}, "mean_from_the_free_atom_eV": {"r²SCAN": -2.4, "r²SCAN+rVV10": -2.58, "PBEsol": -2.45, "HSE06": -2.46, "DD-PBE0": -2.87}, "r²SCAN_lowest_sites": {"cell 1": {"from_its_crystal_eV": 1.1, "charge_correction_in_that_eV": 0.44, "film's_bonds_changed": {"broken": {"Si–O": 1}}, "neighbours_Å": "O 1.47, O 1.70, O 1.77, O 1.83", "guest's_Bader_charge_e": 1.77, "cell's_moment_μB": 1.0, "atoms_within_3.6_Å_of_the_guest_xyz": "O -1.23 -0.53 0.60; O 0.91 -1.20 -0.77; O -0.05 1.34 -1.15; O 0.97 1.18 1.01; Si 0.60 2.41 -0.05; O 1.01 -1.71 1.82; Si 1.14 -2.43 0.39; Si 0.51 -1.65 -2.38; Si -2.16 -1.06 1.78; Si 0.43 1.25 -2.76; O 0.17 -0.28 -3.14; Si 1.95 1.43 2.35; O -0.49 3.38 0.54; O -0.02 -3.51 0.06; O -0.77 -2.60 -2.29"}, "cell 2": {"from_its_crystal_eV": 1.68, "charge_correction_in_that_eV": 0.42, "film's_bonds_changed": {"broken": {"Si–O": 1}}, "neighbours_Å": "O 1.45, O 1.62, O 1.64", "guest's_Bader_charge_e": 1.77, "cell's_moment_μB": 1.0, "guest's_Hirshfeld_moment_μB": 0.01, "highest_filled_level": {"over_the_film's_valence_edge_eV": 1.81, "share_on_the_guest": 0.0}, "lowest_empty_level": {"over_the_film's_valence_edge_eV": 4.5, "share_on_the_guest": 0.01}, "atoms_within_3.6_Å_of_the_guest_xyz": "O -1.19 0.70 -0.45; O 0.34 -1.52 -0.47; O 0.70 0.32 1.45; Si -0.33 -0.50 2.58; O -0.74 -1.84 1.81; Si -0.55 -2.64 0.44; O 0.40 -0.35 -2.75; Si 0.64 -1.82 -2.13; Si 1.96 1.43 1.71; Si -2.61 1.45 -0.32; O -1.70 0.28 2.72; O 1.66 2.68 0.72; Si -1.03 0.46 -3.13; O -1.90 -2.91 -0.41"}}}, "+2": {"mean_from_its_crystal_eV": {"r²SCAN": 1.57, "r²SCAN+rVV10": 1.43, "PBEsol": 1.49}, "mean_from_the_free_atom_eV": {"r²SCAN": -2.22, "r²SCAN+rVV10": -2.45, "PBEsol": -2.49, "HSE06": -2.72, "DD-PBE0": -3.62}, "r²SCAN_lowest_sites": {"cell 1": {"from_its_crystal_eV": 1.47, "charge_correction_in_that_eV": 1.76, "film's_bonds_changed": "none", "neighbours_Å": "O 1.65, O 1.73, O 1.73, O 1.77", "guest's_Bader_charge_e": 1.78, "cell's_moment_μB": 0, "atoms_within_3.6_Å_of_the_guest_xyz": "O 0.97 -1.12 -0.73; O 0.78 1.14 1.04; O -0.11 1.29 -1.15; O -1.43 -0.98 0.35; Si 0.49 2.41 -0.04; O 0.90 -1.60 1.83; Si 1.14 -2.38 0.45; Si 0.52 -1.55 -2.36; Si -1.42 -2.45 -0.60; Si 0.43 1.31 -2.78; O -0.99 -2.08 -2.10; Si -2.34 -1.11 1.83; O 0.41 -0.23 -3.22; O -0.18 -3.27 0.09; Si 1.83 1.43 2.38; O -0.62 3.34 0.56"}, "cell 2": {"from_its_crystal_eV": 1.67, "charge_correction_in_that_eV": 1.77, "film's_bonds_changed": "none", "neighbours_Å": "O 1.55, O 1.58, O 1.61", "guest's_Bader_charge_e": 1.77, "cell's_moment_μB": 0, "atoms_within_3.6_Å_of_the_guest_xyz": "O 1.31 0.53 -0.63; O -1.08 1.01 0.54; O 0.01 -1.61 -0.04; O -2.52 -1.05 0.01; Si 2.73 0.12 0.26; Si -2.70 0.54 0.11; Si -1.56 -2.24 -0.46; Si 1.42 1.23 -2.19; Si 1.52 -2.43 -0.43; O -0.12 1.44 -2.52; Si -0.88 2.30 1.74; O 2.44 0.52 1.77; O 2.70 -1.48 0.12; O 0.68 2.37 2.05; O -1.51 -2.27 -2.07; O 1.51 -2.48 -2.01; O -3.10 1.27 -1.24"}}}}, "doubts": ["Some of these results are doubtful; see the notes after them."], "notes_on_the_results": {"doubts": ["No lower charge than the stablest was tried.", "At charge +1 in cell 1, in r²SCAN, r²SCAN+rVV10, PBEsol, HSE06 and DD-PBE0, much of the spin lies in the film, away from the guest."]}, "run_times": ["the guest's starting places, by geometry alone, 2 runs: 10 to 11 s each on 4 vCPUs (AMD EPYC 9755).", "relaxations with a learned potential, and not DFT, 12 runs (109 atoms): 3 to 19 s each on one shared H100.", "relaxations at each charge, in r²SCAN at the searches' cutoff, in our DFT code, 2 runs (109 atoms): 44 to 53 s each on one H100.", "single points in r²SCAN, then r²SCAN+rVV10, then PBEsol, with the search for lower states, in our DFT code, 8 runs (108 to 109 atoms): 68 to 375 s each on 8 vCPUs (AMD EPYC, AMD EPYC 9755, Intel Xeon).", "single points in HSE06, then DD-PBE0, with the search for lower states, in our DFT code, 2 runs (108 atoms): 13 to 14 s each on one H200.", "single points in HSE06, then DD-PBE0, with the search for lower states, in our DFT code, 6 runs (109 atoms): 14 to 30 s each on one H100.", "relaxations of the film with the guest taken out, in r²SCAN at the searches' cutoff, in our DFT code, 2 runs (108 atoms): 283 to 328 s each on 4 vCPUs (AMD EPYC 9755).", "the free atom in r²SCAN, in our DFT code (1 atoms): 161 s on 8 vCPUs (AMD EPYC).", "the free atom in r²SCAN+rVV10, in our DFT code (1 atoms): 165 s on 8 vCPUs (AMD EPYC).", "the free atom in PBEsol, in our DFT code (1 atoms): 28 s on 8 vCPUs (AMD EPYC).", "the free atom in HSE06, in our DFT code (1 atoms): 61 s on 8 vCPUs (AMD EPYC).", "the free atom in DD-PBE0, in our DFT code (1 atoms): 60 s on 8 vCPUs (AMD EPYC 9755).", "the guest's own crystal, relaxed in r²SCAN, in our DFT code (2 atoms): 19 s on 8 vCPUs (AMD EPYC).", "the guest's own crystal, relaxed in r²SCAN+rVV10, in our DFT code (2 atoms): 23 s on 8 vCPUs (AMD EPYC).", "the guest's own crystal, relaxed in PBEsol, in our DFT code (2 atoms): 16 s on 8 vCPUs (AMD EPYC)."]}